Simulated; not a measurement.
{"formula": "RbBaUO4", "space_group": "I4mm", "property": "refractive index and optical absorption", "method": {"name": "r²SCAN+U by independent particles, moved to HSE06's gap, without excitons, local fields, phonons or spin–orbit coupling", "program": "dft", "known_error": "We have no test on magnets, and in our tests on 54 other crystals with direct gaps over 1.2 eV, it missed the refractive index measured below the gap by 3% on average."}, "notes": ["In a magnet one shift for all transitions is crude, and those within an ion's own shell, which colour many such crystals, are missing. With uranium, spin–orbit coupling could lower the edge by anything from almost nothing to about 1.2 eV, and no value from this spectrum is corrected for that. If p, d or f levels of uranium form a band edge, spin–orbit coupling mixes them, which can brighten a weak or forbidden transition, though not one that parity forbids, and can shrink the spread between polarisations. r²SCAN+U misplaces the f levels of uranium, so the transitions from or to them are unreliable.", "Spin–orbit coupling, which is left out, splits a partly filled f shell, and may change the gap and this spectrum markedly.", "The onsets share the error of HSE06's gap. We have no test on such magnets, and in our tests on four magnetic dioxides of actinides HSE06 missed the measured gap by 0.3 eV on average.", "The remaining notes are on the crystal's structure and ground state.", "The ground state's moments on uranium are the spins alone, without the orbital moments that spin–orbit coupling brings. The real moments on uranium, and their order, may be quite different, or they may vanish.", "In our tests on UO₂, CeO₂ and CeF₃, the gap in r²SCAN+U was about 1 to 3 eV too narrow (against the measured gaps in Chen and Kaltsoyannis, J. Phys. Chem. C 126, 11426, 2022; Lukens et al., Chemical Science, 2023; and Itoh et al., Journal of Luminescence, 2009).", "With spin–orbit coupling a gap in r²SCAN+U is usually too narrow, so it needn't be nearer the real one than the gap without.", "r²SCAN+U can choose the wrong magnetic order, or give one to a crystal that really has none."], "caution": "Some of these results are doubtful; see the notes after them.", "values": {"refractive_index_at_long_wavelengths": 1.9, "electronic_permittivity": 3.59, "refractive_index_at_589_nm": 1.93, "refractive_index_at_589_nm_by_polarisation": {"across c": 1.9, "along c": 1.99}, "birefringence_at_long_wavelengths": 0.084, "birefringence_at_589_nm": 0.087, "abbe_number": 36, "onset_of_direct_absorption_at_1_per_μm_eV": 5.19, "onset_above_band_gap_eV": 1.53, "onset_of_direct_absorption_at_10_per_μm_eV": 5.6, "direct_absorption_at_589_nm_per_μm": 0, "efficiency_of_an_ideal_solar_cell_0.5_μm_thick_by_direct_absorption_percent": 0.1}, "structure": {"cell": {"a": 4.41, "c": 13.506}, "sites": [["Rb", "2a", 0, 0, 0], ["Ba", "2a", 0, 0, 0.2981], ["U", "2a", 0, 0, 0.6461], ["O", "2a", 0, 0, 0.4943], ["O", "2a", 0, 0, 0.7987], ["O", "4b", 0, 0.5, 0.1594]], "relaxed_in": "r²SCAN+U (U = 1 eV on uranium)", "starting_structure": "a calculated one from the Alexandria database"}, "ground_state": {"method": "r²SCAN+U", "program": "dft", "energy_above_hull_meV_per_atom": 0, "magnetic_order": "antiferromagnetic"}, "notes_on_the_results": {"notes": ["Every transition is moved up by 1.30 eV, which makes the least direct gap 3.68 eV, as in HSE06. The band gap in HSE06 is 3.65 eV, and without phonons nothing is absorbed between the two.", "The transition across r²SCAN+U's least direct gap is forbidden or nearly so: its Kane energy 2|p|²/m is under 0.01 eV. The first transition at that point whose mean Kane energy is 1 eV or more lies 2.01 eV higher.", "Direct absorption that is under 1 per μm, but can still matter in a thick piece, begins at the least direct gap of 3.68 eV.", "Some polarisation reaches 1 per μm at 4.27 eV, but from 4.30 to 5.15 eV none does, and only at 5.22 eV do they all. By axis, it is first reached at 5.22 eV across c and 4.27 eV along c. In between, the strongest absorption falls back to 0.06 per μm, at 4.70 eV.", "Up to 11 eV, the mean ε₂, smoothed by 0.1 eV, has peaks of 2.8 at 6.0 eV, 3.2 at 7.0 eV and 5.6 at 8.1 eV.", "A weaker band lies below the main absorption, and the onset at 1 per μm may be either's."]}, "run_times": {"this_property": ["HSE06 single point with band energies, 2 runs (14 atoms, 36 k-points, bands at 3 k-points, spin-polarised): 2.6 to 2.8 min each on 16 vCPUs (AMD EPYC).", "PBEsol+U single point, 2 runs (14 atoms, 3×3×3 k-mesh, spin-polarised): 12 to 13 s each on 4 vCPUs (AMD EPYC).", "PBEsol+U search for the lowest filling of the orbitals (14 atoms, 3×3×3 k-mesh, spin-polarised, light settings): 15 s on 4 vCPUs (AMD EPYC).", "r²SCAN+U single point with independent-particle optics, 2 runs (14 atoms, 144 k-points, spin-polarised): 36 s (1 k-point for the optics, 57 empty bands) and 13 min (86 empty bands, k·p interpolation between the k-points) on 16 vCPUs (AMD EPYC).", "Together these used 5.2 vCPU-hours."]}}